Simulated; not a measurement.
{"formula": "HfAuZn", "space_group": "P-62m", "property": "relaxed structure and formation energy", "method": {"name": "r²SCAN", "program": "our DFT code", "known_error": "On alloys and other crystals with few anions or none in our tests, it missed measured formation enthalpies by 0.05 eV per atom and volumes by 1.5% on average. Its competing phases and elements may have used any of our builds. Put on one zero, their energies agreed within 0.13 meV per atom in nine of ten, but about one magnetic run in fifty ended in another state."}, "notes": ["A learned potential took the relaxation's first steps, and DFT finished it. No distortion of lower symmetry was looked for, except any that an order of spins or orbitals brings, so the crystal may be unstable against one.", "The values with spin–orbit coupling rest on a further run, with no atom moved. All the others leave it out. In our tests on six compounds, our DFT code and VASP differed by 0.01 eV per atom on average in the coupling's effect on the formation energy.", "The hull is built from a list of measured and predicted phases of these elements, in the same method. Most of those were relaxed by a learned potential and then loosely by DFT, which in a few left the potential's cell as it was.", "In our tests the cohesive energies of 22 transition metals missed by 0.4 eV per atom on average, and a compound carries its elements' errors in proportion.", "The states at the Fermi level are averaged over about 0.1 eV.", "A label such as Au1 counts that element's sites, in the structure's order.", "The formation energy is relative to hcp Hf, fcc Au and hcp Zn.", "Our list of phases has no other structure of this formula, so none was compared."], "structure": {"cell": {"a": 7.248, "c": 3.511}, "sites": [["Hf", "3f", 0.3926, 0, 0], ["Au", "1a", 0, 0, 0], ["Au", "2d", "1/3", "2/3", 0.5], ["Zn", "3g", 0.7291, 0, 0.5]], "relaxed_in": "r²SCAN", "before_relaxation": {"source": "a calculated one from the Open Quantum Materials Database", "space_group": "P-62m", "cell": {"a": 7.388, "c": 3.441}, "sites": [["Hf", "3f", 0.388, 0, 0], ["Au", "1a", 0, 0, 0], ["Au", "2d", "1/3", "2/3", 0.5], ["Zn", "3g", 0.7243, 0, 0.5]]}}, "values": {"formation_energy_eV_per_atom": -0.469, "energy_above_hull_meV_per_atom": 0, "cohesive_energy_eV_per_atom": 4.22, "band_gap_eV": 0.0, "states_at_fermi_level_per_eV_per_atom": 0.24, "unenhanced_sommerfeld_coefficient_mJ_per_K2_per_mol_of_atoms": 0.56, "density_g_per_cm3": 13.75, "volume_Å3_per_atom": 17.75, "magnetic_order": "none", "formation_energy_with_spin_orbit_eV_per_atom": -0.509, "band_gap_with_spin_orbit_eV": 0.0, "states_at_fermi_level_with_spin_orbit_per_eV_per_atom": 0.23, "dimensions_of_bonding": 3, "is_polar": false, "nearest_neighbours_Å": {"Au–Zn": 2.63, "Hf–Au": 2.84}, "neighbours": {"Hf": "5 Au (4 at 2.84 and 1 at 2.85 Å), 6 Zn (2 at 3.00 and 4 at 3.07 Å) and 2 Hf at 3.51 Å", "Au1": "6 Zn at 2.63 Å and 3 Hf at 2.85 Å", "Au2": "3 Zn at 2.67 Å and 6 Hf at 2.84 Å", "Zn": "4 Au (2 at 2.63 and 2 at 2.67 Å) and 6 Hf (2 at 3.00 and 4 at 3.07 Å)"}, "shortest_distances_of_other_pairs_Å": {"Zn–Zn": 3.4, "Au–Au": 3.51}, "lowest_mixture_of_other_formulas": [{"formula": "Hf7Au10", "space_group": "Cmce", "share_of_atoms": 0.567, "formation_energy_eV_per_atom": -0.603, "structure_is_from": "the Materials Project"}, {"formula": "Hf6Zn23", "space_group": "Fm-3m", "share_of_atoms": 0.351, "formation_energy_eV_per_atom": -0.219, "structure_is_from": "Alexandria"}, {"formula": "HfZn2", "space_group": "Fd-3m", "share_of_atoms": 0.082, "formation_energy_eV_per_atom": -0.288, "structure_is_from": "the Materials Project"}], "energy_above_that_mixture_meV_per_atom": -27}, "notes_on_the_results": {"notes": ["The relaxed crystal is itself among the listed phases, one from OQMD.", "No lower state came from starting with parallel or opposed spins. The first, coarse run had moments, which died in the relaxation."]}, "run_times": {"relaxation_and_ground_state": ["The learned potential PET-MAD, first guess at the structure, which DFT may not use (9 atoms): 12 s on 4 vCPUs (AMD EPYC).", "Our DFT code, r²SCAN single point, 9 runs: from 9 s (9 atoms, 250 k-points, light settings) to 37 s (18 atoms, 5×5×5 k-mesh, spin-polarised, light settings) on 4 vCPUs (AMD EPYC), summing to 2.9 min.", "Our DFT code, r²SCAN single point, 3 runs (18 atoms, 180 k-points, spin-polarised, light settings): 36 to 53 s each on 16 vCPUs (AMD EPYC), summing to 2.1 min.", "Our DFT code, r²SCAN relaxation, 2 runs (9 atoms, 275 k-points, spin-polarised, 8 steps): 27 to 33 s each on 16 vCPUs (AMD EPYC).", "Our DFT code, r²SCAN single point with band energies (9 atoms, 396 k-points, bands at 140 k-points): 15 s on 16 vCPUs (AMD EPYC).", "Our DFT code, r²SCAN single point with density of states (9 atoms, 128 k-points, 1,024-point k-mesh for the density of states): 18 s on 4 vCPUs (AMD EPYC).", "Our DFT code, r²SCAN+SOC single point with density of states (9 atoms, 128 k-points, 1,024-point k-mesh for the density of states): 28 s on 16 vCPUs (AMD EPYC).", "Together these used 75 vCPU-minutes."]}}